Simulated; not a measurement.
{"material": "amorphous Al₅₆Nb₄₄ oxide", "family": "amorphous high-κ oxides", "design": {"base": "Al", "second": "Nb", "second_percent": 44, "third": null, "third_percent": 0, "fourth": null, "fourth_percent": 0, "nitrogen": 0}, "nominal_atomic_percent": {"Al": 19.05, "Nb": 14.97, "O": 65.99}, "method": "One cell of this glass, which learned potentials quenched from the melt and DFT then relaxed. One cell's values scatter about the glass's. Springs kept the hot anions from pairing. So fast a quench leaves more disorder than a real glass has, and the composition may really crystallise or unmix. VASP then calculated the cells in r²SCAN+rVV10 at one k-point, without spin. A cell counts as relaxed if no force is over 0.15 eV/Å. A learned potential proposes how the ions follow a strain or a field, and directions in which it slides are pinned. That can leave one cell's modulus a fifth too high. The moduli are Voigt's averages, an upper bound. Neighbours are counted within 1.32 times the cation's usual distance to its three nearest anions, and their means are over the cations. The mean bond length averages each kind of bond's median. The formation energy is from the elements' crystals and molecules, whose runs had their own cutoff and k-meshes, with no correction. The electrons' responses are plain r²SCAN's. The spectrum is of independent electrons on a finer mesh, with the empty bands raised by HSE06's shift. Tauc's line is fitted where α is 30,000 to 200,000 per cm, and no gap is given where it ends well below the cells' lowest transitions. The index is at 633 nm, from ε∞ in a finite field, with that spectrum's dispersion.", "check_against_measurements": {"summary": "Against measurements on dense films and bulk glasses of oxides and oxynitrides, this method's mean error, and its root-mean-square error in a change, were: density 1% low and 5% (45 cases); Young's modulus 18% low and 21% (29 cases); index 1% high and 3% (34 cases); dielectric constant κ 3% low and 37% (76 cases); Tauc gap 13% low and 23% (31 cases, and 1 with no value). Over amorphous materials of all sorts, they were 1% high and 2% for 50 bond lengths, and 1% high and 13% for 53 coordination numbers. No formation energy or thermal conductivity was compared.", "properties": {"density": {"bar": "met", "least_change_taken_as_resolved": "12%"}, "Young's modulus": {"bar": "missed, with an error in a change of 21% (23% among films), against a bar of 11% and 64% for predicting no change", "least_change_taken_as_resolved": "26%"}, "refractive index": {"bar": "missed, with an error in a change of 4.1% among films, against a bar of 3.5% and 19% for predicting no change", "least_change_taken_as_resolved": "7%"}, "dielectric constant κ": {"bar": "missed, with an error in a change of 37% (45% among films), against a bar of 15% and 90% for predicting no change", "least_change_taken_as_resolved": "57%"}, "Tauc gap": {"bar": "missed, with an error in a change of 23%, against a bar of 9% and 39% for predicting no change", "least_change_taken_as_resolved": "26%"}, "mean bond length": {"bar": "missed, with an error in a change of 2.7% among films, against a bar of 2% and 22% for predicting no change", "least_change_taken_as_resolved": "4%"}, "mean coordination number": {"bar": "missed, with an error in a change of 13% (15% among films), against a bar of 10% and 69% for predicting no change", "least_change_taken_as_resolved": "17%"}}}, "atoms_in_the_cell": {"Al": 19, "Nb": 15, "O": 66}, "density_g_per_cm3": 4.084, "youngs_modulus_gpa": 120.379, "mean_coordination": 5.206, "mean_bond_length_angstrom": 1.912, "formation_energy_ev_per_atom": -3.019, "bulk_modulus_gpa": 85.325, "shear_modulus_gpa": 47.586, "failures": [], "structure_from_the_learned_potential": {"cubic_cell_side_angstrom": 10.665, "positions_angstrom": {"Al": [[10.514, 1.054, 8.409], [5.289, 5.384, 4.169], [4.014, 3.24, 9.369], [1.595, 10.46, 10.578], [7.192, 6.517, 1.365], [8.425, 6.152, 9.715], [4.133, 8.63, 7.684], [10.531, 2.738, 6.314], [3.62, 10.274, 2.235], [4.531, 0.186, 9.933], [7.145, 8.776, 9.732], [7.59, 2.254, 7.811], [9.354, 0.155, 1.837], [9.214, 8.783, 7.736], [9.936, 9.156, 10.286], [2.64, 0.811, 7.635], [9.853, 2.309, 3.3], [6.754, 9.725, 1.403], [5.911, 8.504, 3.609]], "Nb": [[5.944, 5.538, 7.313], [3.047, 6.941, 2.892], [1.451, 0.453, 4.862], [5.317, 3.825, 1.713], [8.64, 3.275, 0.205], [1.258, 7.45, 6.001], [6.44, 1.631, 3.334], [9.367, 9.148, 4.364], [6.8, 10.082, 6.373], [2.31, 7.18, 10.053], [7.78, 4.089, 5.114], [3.032, 4.14, 6.59], [1.83, 3.875, 3.43], [9.924, 5.934, 3.002], [0.761, 4.052, 9.24]], "O": [[2.313, 3.526, 9.973], [6.04, 3.602, 4.022], [6.919, 3.507, 6.763], [4.782, 2.042, 2.473], [7.013, 7.162, 10.376], [7.717, 4.972, 0.39], [0.953, 3.72, 7.405], [4.418, 4.565, 8.169], [4.858, 1.841, 9.855], [5.225, 7.148, 7.524], [8.325, 5.289, 3.62], [10.071, 7.329, 4.362], [1.534, 0.686, 9.084], [6.724, 8.08, 2.108], [3.309, 8.538, 2.045], [7.549, 0.421, 2.247], [2.833, 3.163, 5.047], [1.153, 8.69, 10.245], [9.435, 2.025, 1.536], [6.684, 0.798, 7.582], [7.657, 2.593, 9.538], [0.822, 1.218, 6.805], [4.792, 7.165, 3.92], [3.713, 4.9, 3.145], [5.315, 10.067, 2.776], [6.009, 5.535, 2.338], [1.448, 5.918, 8.983], [4.679, 4.26, 0.117], [2.673, 6.342, 0.965], [1.306, 5.798, 3.003], [3.815, 7.891, 9.383], [3.29, 2.487, 7.67], [10.449, 3.995, 2.896], [9.266, 1.988, 7.363], [0.576, 9.466, 5.161], [3.221, 0.015, 0.549], [5.832, 9.782, 10.51], [9.159, 6.663, 1.534], [6.357, 0.777, 4.942], [7.532, 5.624, 8.259], [3.848, 10.295, 8.393], [9.873, 10.111, 8.741], [5.177, 9.271, 6.311], [8.843, 9.847, 6.215], [9.308, 7.718, 9.364], [2.508, 8.198, 7.072], [4.445, 5.065, 5.765], [6.979, 2.938, 1.544], [1.808, 5.626, 6.038], [7.401, 8.888, 7.999], [6.705, 5.744, 5.433], [0.025, 10.456, 0.716], [2.893, 0.219, 5.931], [10.015, 0.479, 3.58], [2.134, 2.869, 2.093], [8.267, 9.609, 0.251], [10.314, 2.474, 9.673], [2.179, 7.744, 4.291], [9.223, 9.122, 2.571], [7.331, 8.903, 4.599], [9.807, 4.865, 10.047], [2.37, 0.251, 3.277], [8.238, 2.483, 4.031], [9.513, 4.094, 5.732], [0.556, 2.409, 4.573], [10.357, 7.676, 6.956]]}}, "structure_relaxed_by_dft": {"cubic_cell_side_angstrom": 10.639, "positions_angstrom": {"Al": [[10.491, 1.053, 8.384], [5.27, 5.364, 4.152], [4.005, 3.237, 9.346], [1.599, 10.426, 10.553], [7.183, 6.498, 1.378], [8.403, 6.138, 9.703], [4.126, 8.612, 7.655], [10.505, 2.739, 6.292], [3.613, 10.248, 2.224], [4.537, 0.192, 9.91], [7.135, 8.756, 9.717], [7.56, 2.252, 7.789], [9.331, 0.13, 1.832], [9.186, 8.763, 7.72], [9.92, 9.129, 10.268], [2.641, 0.805, 7.616], [9.818, 2.3, 3.284], [6.731, 9.697, 1.42], [5.889, 8.483, 3.625]], "Nb": [[5.935, 5.532, 7.287], [3.028, 6.922, 2.877], [1.457, 0.46, 4.855], [5.286, 3.824, 1.694], [8.611, 3.264, 0.214], [1.244, 7.424, 5.982], [6.417, 1.629, 3.326], [9.354, 9.13, 4.377], [6.779, 10.068, 6.363], [2.322, 7.155, 10.019], [7.768, 4.104, 5.092], [3.03, 4.12, 6.574], [1.82, 3.85, 3.413], [9.903, 5.931, 2.979], [0.759, 4.042, 9.224]], "O": [[2.31, 3.515, 9.96], [6.025, 3.61, 4.011], [6.896, 3.499, 6.73], [4.762, 2.035, 2.478], [6.991, 7.147, 10.363], [7.706, 4.966, 0.411], [0.955, 3.7, 7.388], [4.411, 4.56, 8.144], [4.855, 1.851, 9.868], [5.218, 7.141, 7.511], [8.288, 5.293, 3.566], [10.061, 7.299, 4.36], [1.533, 0.669, 9.055], [6.715, 8.057, 2.13], [3.295, 8.516, 2.022], [7.531, 0.415, 2.259], [2.817, 3.126, 5.04], [1.152, 8.658, 10.215], [9.413, 1.999, 1.525], [6.641, 0.802, 7.585], [7.626, 2.607, 9.509], [0.821, 1.214, 6.78], [4.77, 7.14, 3.91], [3.696, 4.873, 3.13], [5.301, 10.04, 2.781], [5.977, 5.521, 2.325], [1.464, 5.905, 8.934], [4.677, 4.288, 0.095], [2.65, 6.299, 0.961], [1.301, 5.781, 3.007], [3.824, 7.888, 9.368], [3.294, 2.476, 7.668], [10.415, 3.981, 2.859], [9.237, 1.989, 7.34], [0.574, 9.447, 5.173], [3.224, 0.011, 0.54], [5.828, 9.767, 10.495], [9.168, 6.68, 1.503], [6.351, 0.792, 4.946], [7.522, 5.603, 8.241], [3.86, 10.279, 8.368], [9.841, 10.091, 8.728], [5.158, 9.235, 6.264], [8.821, 9.849, 6.216], [9.273, 7.708, 9.343], [2.494, 8.171, 7.061], [4.444, 5.047, 5.749], [6.966, 2.932, 1.546], [1.799, 5.593, 5.989], [7.369, 8.873, 7.983], [6.696, 5.755, 5.408], [0.04, 10.423, 0.728], [2.903, 0.218, 5.92], [9.981, 0.477, 3.583], [2.116, 2.835, 2.08], [8.258, 9.591, 0.275], [10.293, 2.46, 9.647], [2.165, 7.744, 4.277], [9.222, 9.082, 2.583], [7.316, 8.889, 4.598], [9.781, 4.851, 10.02], [2.368, 0.244, 3.268], [8.214, 2.486, 4.024], [9.506, 4.105, 5.706], [0.544, 2.401, 4.554], [10.308, 7.65, 6.93]]}}, "run_times": ["melt and quench on the learned potential PET-MAD-S 1.6 (with VASP's single points, to correct its pressure), 6 runs (100 atoms): 3,961 to 5,962 s each on 4 vCPUs (Intel Xeon).", "r²SCAN+rVV10 relaxation in VASP, 6 runs (100 atoms): 253 to 2,005 s each on 16 vCPUs (AMD EPYC, Intel Xeon).", "r²SCAN response to a field in VASP, 4 runs (100 atoms): 1,147 to 3,046 s each on 16 vCPUs (AMD EPYC, Intel Xeon).", "r²SCAN+rVV10 force constants in VASP, 4 runs (100 atoms): 424 to 751 s each on 16 vCPUs (AMD EPYC, Intel Xeon).", "r²SCAN+rVV10 elastic constants in VASP, 6 runs (100 atoms): 616 to 2,523 s each on 16 vCPUs (AMD EPYC, Intel Xeon).", "HSE06 levels in VASP, 4 runs (100 atoms): 127 to 232 s each on 16 vCPUs (AMD EPYC, Intel Xeon).", "r²SCAN optical spectrum in VASP, 4 runs (100 atoms): 659 to 996 s each on 16 vCPUs (AMD EPYC)."]}